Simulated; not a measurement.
{"formula": "Sr7CaTi8O24", "space_group": "Pm-3m", "property": "large polarons", "method": {"name": "r²SCAN, by Fröhlich's model and Feynman's solution of it, from the band masses, the Born charges and the vibrations at Γ", "program": "dft", "known_error": "In our tests on six simple semiconductors and halides, the electrons' coupling lay within 20% of the value that follows from measurements in five (listed by Devreese, arXiv:cond-mat/0004497) and was half of it in CuCl (whose measured phonon we took from memory), and holes, edges of d or f bands and compounds of Pb, Bi or Po weren't tested."}, "notes": ["But for a few atoms, the crystal's cell is nearly 8 copies of a smaller one. The smaller cell's bands and phonon branches are folded into this one's zone, so a gap may be direct, or a state or mode lie at Γ, only by that folding.", "Masses are in electron masses, at the polar phonons' energy from each band edge, and α is the Fröhlich coupling. The model leaves out short-range forces, which can trap a carrier whatever its α.", "The remaining notes are on the crystal's structure and ground state.", "The gap in r²SCAN is typically 20 to 30% too narrow, by our tests."], "caution": "Some of these results are doubtful; see the notes after them.", "values": {"electron_frohlich_coupling": null, "electron_polaron_binding_meV": null, "electron_polaron_mass_m_e": null, "hole_frohlich_coupling": null, "hole_polaron_binding_meV": null, "hole_polaron_mass_m_e": null, "mean_longitudinal_polar_phonon_meV": null}, "structure": {"cell": {"a": 7.8}, "sites": [["Sr", "1a", 0, 0, 0], ["Sr", "3c", 0, 0.5, 0.5], ["Sr", "3d", 0.5, 0, 0], ["Ca", "1b", 0.5, 0.5, 0.5], ["Ti", "8g", 0.2508, 0.2508, 0.2508], ["O", "12i", 0, 0.2508, 0.2508], ["O", "12j", 0.5, 0.2519, 0.2519]], "relaxed_in": "r²SCAN", "starting_structure": "a calculated one from the Materials Project"}, "ground_state": {"method": "r²SCAN", "program": "dft", "energy_above_hull_meV_per_atom": 9, "magnetic_order": "none"}, "notes_on_the_results": {"notes": ["A vibration at Γ is imaginary, at 94i cm⁻¹, so the crystal would distort. That vibration's kinetic energy is 62% O, 21% Ti and 14% Ca.", "ε∞ is 5.63. What follows is for the undistorted crystal, and leaves out any vibration that stays imaginary with the long wave's own field. By the others, 1/ε∞ − 1/ε₀, as a mean over directions, is 0.182, which is over 1/ε∞, as it can be only in an unstable crystal. The longitudinal polar modes that screen most lie between 58 and 98 meV. Of all this, only ε∞ counts as a value.", "Electrons: the conductivity mass is 0.67, and α uses ⟨√m⟩² = 0.78, over 3 bands. Summed over the polar modes, α is 2.07, and with a mean phonon of 85 meV the length √(ħ/2mω) is 7.6 Å. The polaron is bound by 180 meV, and its mass is 1.0. The bands' mixing, which is left out, would make the polaron heavier. By direction and band, the masses run from about 0.40 to 5.1 or more, so one mass stands for them only roughly. None of these numbers for the electrons counts as a value, since the crystal would distort.", "Holes: the conductivity mass is 1.5, and α uses ⟨√m⟩² = 1.7, over 3 bands. Summed over the polar modes, α is 3.09, and with a mean phonon of 85 meV the length √(ħ/2mω) is 5.1 Å. That is only a few atomic spacings, so the model's values are rough, and the carrier may well trap itself and hop. The polaron is bound by 273 meV, and its mass is 2.9. The bands' mixing, which is left out, would make the polaron heavier. By direction and band, the masses run from about 0.81 to 11 or more, so one mass stands for them only roughly. None of these numbers for the holes counts as a value, since the crystal would distort."]}, "run_times": {"this_property": ["r²SCAN DFPT Γ-point phonons, permittivity and Born charges with their ground state (40 atoms, 32 k-points, further k-points of its own for the field's response): 2.4 min on 16 vCPUs (Intel Xeon).", "r²SCAN single point with band energies (40 atoms, 3×3×3 k-mesh, bands at 49 k-points): 33 s on 16 vCPUs (Intel Xeon).", "Together these used 48 vCPU-minutes."]}}